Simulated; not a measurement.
{"formula": "CsSr2PuCl8", "space_group": "Pmmm", "property": "magnetic ground state among collinear orders", "method": {"name": "r²SCAN+rVV10", "program": "dft", "known_error": "On compounds of Ce, Yb and the actinides in our tests, it told rightly whether a magnet has a net moment or is an antiferromagnet in 29 of 41, and gave moments to 30 of 43 that have no magnetic order."}, "notes": ["The moments are spins alone, and a site's is that within a sphere whose radius is about 0.4 of its atom's shortest bond.", "The values with spin–orbit coupling rest on a further run, with no atom moved and the spins started along c. All the others leave it out. A small change in an actinide's spin doesn't show that the coupling matters little.", "A partly filled 5f shell has several states in r²SCAN, and a calculation can end in one that is up to 0.1 eV per atom above the lowest, with another gap and another ranking of the magnetic orders.", "The moments on plutonium are the spins alone, without the orbital moment, which opposes the spin and is usually as large or larger. The real moments on plutonium, and their order, may be quite different, or they may vanish. With five 5f electrons plutonium's real moment is about 1 μB at most, and with six it is zero, so a larger spin here doesn't mean a larger real moment.", "r²SCAN puts the filled 5f levels of plutonium too high and the empty ones too low, so the real gap may be much wider than r²SCAN's, as it was by 1.5 to 2 eV in our tests of three dioxides."], "caution": "Some of these results are doubtful; see the notes after them.", "values": {"magnetic_order": "ferromagnetic", "kind_of_order_is_decided_in_this_method": false, "net_moment_μB_per_formula_unit": 5.0, "magnetisation_T": 0.16, "site_moments_μB": {"Pu": 4.78}, "with_spin_orbit": {"sizes_of_spin_moments_μB": {"Pu": 4.61}, "net_spin_moment_μB_per_formula_unit": 4.85}, "without_it_on_the_same_k_points": {"sizes_of_spin_moments_μB": {"Pu": 4.78}, "net_spin_moment_μB_per_formula_unit": 5.0}, "list_of_orders": [{"order": "spins opposed in none of the Pu–Pu pairs at 5.12 Å, all at 7.16 Å and none at 9.71 Å", "energy_meV_per_magnetic_atom": 0.0}, {"order": "parallel spins", "energy_meV_per_magnetic_atom": 0}, {"order": "spins opposed in none of the Pu–Pu pairs at 5.12 Å, none at 7.16 Å and all at 9.71 Å", "energy_meV_per_magnetic_atom": 0.0}, {"order": "spins opposed in none of the Pu–Pu pairs at 5.12 Å, all at 7.16 Å and all at 9.71 Å", "energy_meV_per_magnetic_atom": 0.1}, {"order": "spins opposed in all of the Pu–Pu pairs at 5.12 Å, none at 7.16 Å and all at 9.71 Å", "energy_meV_per_magnetic_atom": 0.4}]}, "structure": {"cell": {"a": 5.117, "b": 7.156, "c": 9.707}, "sites": [["Cs", "1a", 0, 0, 0], ["Sr", "2t", 0.5, 0.5, 0.2479], ["Pu", "1c", 0, 0, 0.5], ["Cl", "2o", 0.5, 0.2751, 0], ["Cl", "2p", 0.5, 0.2232, 0.5], ["Cl", "4u", 0, 0.262, 0.2872]], "relaxed_in": "r²SCAN+rVV10", "starting_structure": "a calculated one from the Alexandria database"}, "ground_state": {"method": "r²SCAN+rVV10", "program": "dft", "energy_above_hull_meV_per_atom": 70}, "notes_on_the_results": {"notes": ["By their coarse meshes of k-points, the list's energies can be several meV off.", "The lowest orders that were compared lie within 1 meV per magnetic atom of each other, so in this method the crystal would order only below about 10 K, if at all, unless other pairs of spins couple more strongly.", "The crystal's relaxation moved far from the starting structure.", "The crystal's relaxation began in space group P2/m with 12 atoms in the primitive cell, and ended within 0.03 Å of the higher symmetry of space group Pmmm.", "The magnetic order is undecided, since the lowest states are too close to rank with confidence. One of them has opposed spins and no net moment, and the values are for another.", "This is the lowest state found from 12 collinear starts. The list's distances and energies, per Pu, are from rougher runs with fewer k-points, on the structure relaxed from parallel spins. With the two compared states relaxed and with the full k-points, the best other state lies within 0.1 meV per Pu of it. In the rougher runs, an opposed order at +0.5 meV per Pu has a gap in r²SCAN+rVV10 that is 0.11 eV wider than parallel spins'. The list leaves out further states, from +0.4 up."]}}